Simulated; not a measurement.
{"formula": "LaTa2O5N", "space_group": "Pc", "property": "refractive index and optical absorption", "method": {"name": "r²SCAN by independent particles, moved to HSE06's gap, without excitons, local fields, phonons or spin–orbit coupling", "program": "dft", "known_error": "In our tests on 54 crystals with direct gaps over 1.2 eV, it missed the refractive index measured below the gap by 3% on average, while Abbe numbers were about a quarter too high, and absorption near the edge was often only half the measured."}, "notes": ["r²SCAN misplaces the f levels of La, so the transitions from or to them are unreliable.", "The onsets share the error of HSE06's gap. In our tests on 25 oxides of early transition metals to which it gave 2 to 4 eV, HSE06 missed the measured gap, mostly an edge of absorption, by 0.4 eV on average, and was usually too wide.", "Coordinates of k are in the reciprocal axes of the conventional cell.", "The remaining notes are on the crystal's structure and ground state.", "The gap in r²SCAN is typically 20 to 30% too narrow, by our tests."], "caution": "The crystal's structure or ground state is in some doubt; see the notes after the results.", "structure": {"cell": {"a": 7.67, "b": 5.508, "c": 11.176, "beta": 90.03}, "sites": [["La", "2a", 0, 0.2054, 0], ["La", "2a", 0.488, 0.2918, 0.9261], ["Ta", "2a", 0.2442, 0.2084, 0.3212], ["Ta", "2a", 0.252, 0.2873, 0.6177], ["Ta", "2a", 0.7391, 0.2202, 0.3231], ["Ta", "2a", 0.7424, 0.2888, 0.6105], ["O", "2a", 0.1852, 0.3794, 0.1754], ["O", "2a", 0.2077, 0.4802, 0.4428], ["O", "2a", 0.2784, 0.0275, 0.4957], ["O", "2a", 0.4975, 0.3989, 0.5911], ["O", "2a", 0.6954, 0.1201, 0.7557], ["O", "2a", 0.71, 0.0271, 0.4926], ["O", "2a", 0.781, 0.4801, 0.4435], ["O", "2a", 0.8031, 0.3833, 0.176], ["O", "2a", 0.9926, 0.1049, 0.3475], ["O", "2a", 0.9917, 0.2085, 0.6102], ["N", "2a", 0.2946, 0.1234, 0.7608], ["N", "2a", 0.4962, 0.2974, 0.3213]], "relaxed_in": "r²SCAN", "starting_structure": "a calculated one from the Alexandria database"}, "values": {"refractive_index_at_long_wavelengths": 2.28, "electronic_permittivity": 5.2, "refractive_index_at_589_nm": 2.36, "refractive_index_at_589_nm_by_polarisation": {"at 4° from c": 2.28, "along b": 2.32, "nearly perpendicular to the bc plane": 2.5}, "birefringence_at_long_wavelengths": 0.176, "birefringence_at_589_nm": 0.22, "abbe_number": 20, "onset_of_direct_absorption_at_1_per_μm_eV": 3.75, "onset_above_band_gap_eV": 0.21, "onset_of_direct_absorption_at_10_per_μm_eV": 4.16, "direct_absorption_at_589_nm_per_μm": 0, "efficiency_of_an_ideal_solar_cell_0.5_μm_thick_by_direct_absorption_percent": 0.3}, "ground_state": {"method": "r²SCAN", "program": "dft", "energy_above_hull_meV_per_atom": 31, "magnetic_order": "none"}, "notes_on_the_results": {"notes": ["Every transition is moved up by 0.82 eV, which makes the least direct gap 3.74 eV, as in HSE06. The band gap in HSE06 is 3.54 eV, and without phonons nothing is absorbed between the two.", "The transition across r²SCAN's least direct gap, at a point near k = (0, 0.11, 0), is weak: its Kane energy 2|p|²/m is 0.44 eV, as a mean over polarisations. The first transition at that point whose mean Kane energy is 1 eV or more lies 0.56 eV higher.", "Some polarisation reaches 1 per μm at 3.74 eV, and at 4.00 eV all of them do, a spread of 0.25 eV. The first polarisation lies at 29° from a and the last at 26° from c, 87° apart.", "Up to 11 eV, the mean ε₂, smoothed by 0.1 eV, has peaks of 4.4 at 5.1 eV and 6.5 at 6.3 eV.", "The remaining notes are on the crystal's structure and ground state.", "Another structure of this formula, one from the Materials Project in space group P2_1, lies 5 meV per atom below the crystal."]}, "run_times": {"this_property": ["HSE06 single point with band energies (36 atoms, 24 k-points, bands at 5 k-points): 82 s on 16 vCPUs (Intel Xeon).", "r²SCAN single point with independent-particle optics (36 atoms, 36 k-points, 18-point k-mesh for the optics, 335 bands, k·p interpolation between the k-points): 2.1 min on 16 vCPUs (Intel Xeon).", "r²SCAN single point with independent-particle optics (36 atoms, 36 k-points, 1 k-point for the optics, 143 empty bands): 30 s on 16 vCPUs (AMD EPYC).", "Together these used 63 vCPU-minutes."]}}